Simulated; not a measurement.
{"formula": "Au4Ga2Sn5", "space_group": "C2/m", "property": "Mössbauer parameters", "of": {"nucleus": "119Sn"}, "method": {"name": "r²SCAN", "program": "dft", "known_error": "In our tests its isomer shifts missed 27 measured ones by 0.12 mm/s on average, and its splittings were typically a quarter off, and too large for tin(II)."}, "notes": ["The parameters are for atoms at rest. Velocities are for the γ ray of 23.87 keV. The splitting has the sign of eQVzz, for the excited level's tabulated quadrupole moment Q of −132 mb (Stone, IAEA, INDC(NDS)-0833, 2021). A site's number counts its element's sites in the structure's order.", "The isomer shift is against CaSnO₃ or SnO₂, from the density at the nucleus by a straight line that is fitted to the measured shifts of 27 sites. How well it ranks similar crystals hasn't been tested.", "Spin–orbit coupling is left out, which can move the gradients at and beside Au and Sn. In our tests it moved some heavy elements' by next to nothing, and Bi's in Bi₂Se₃ by over half.", "Where the asymmetry is near 1, the signs and Vzz's axis say little.", "The remaining notes are on the crystal's structure and ground state.", "r²SCAN puts grey tin, the reference for Sn, about 0.1 eV per atom too far below white tin, the metal (against the real difference in Mehl et al., arXiv:2010.07168). So a metal's formation energy can be about 0.1 eV too high for each Sn atom, as our fit to measured intermetallics also finds, with a wide scatter. That changes its energy above the hull only where elemental Sn is a competing phase."], "structure": {"cell": {"a": 15.705, "b": 3.935, "c": 10.029, "beta": 126.86}, "sites": [["Au", "4i", 0.168, 0, 0.7547], ["Au", "4i", 0.4002, 0, 0.6837], ["Ga", "4i", 0.0421, 0, 0.4156], ["Sn", "2a", 0, 0, 0], ["Sn", "4i", 0.2426, 0, 0.3332], ["Sn", "4i", 0.37, 0, 0.0791]], "relaxed_in": "r²SCAN", "starting_structure": "a calculated one from the Alexandria database"}, "values": {"sites": {"Sn1": {"isomer_shift_mm_per_s": 2.82, "quadrupole_splitting_mm_per_s": 1.25, "Vzz_1e21_V_per_m2": -14.5, "asymmetry": 0.47, "Vzz_axis": "at 46° to its shortest bond (to Sn)"}, "Sn2": {"isomer_shift_mm_per_s": 2.48, "quadrupole_splitting_mm_per_s": -0.42, "Vzz_1e21_V_per_m2": 4.99, "asymmetry": 0.22, "Vzz_axis": "towards a neighbouring Au"}, "Sn3": {"isomer_shift_mm_per_s": 2.59, "quadrupole_splitting_mm_per_s": 0.28, "Vzz_1e21_V_per_m2": 2.97, "asymmetry": 0.98}}, "mean_isomer_shift_mm_per_s": 2.59}, "ground_state": {"method": "r²SCAN", "program": "dft", "energy_above_hull_meV_per_atom": 77, "magnetic_order": "none"}, "notes_on_the_results": {"notes": ["At Sn2, a coarser mesh of k-points changes the quadrupole splitting by 0.04 mm/s.", "At Sn3, a coarser mesh of k-points changes the quadrupole splitting by 0.02 mm/s.", "At Sn3 the asymmetry is so near 1 that the quadrupole splitting and Vzz have no sign.", "By Löwdin's projections, Sn1's valence shell holds 1.68 s and 2.41 p electrons, of which the p orbital along the axis of Vzz holds 0.87 electrons, and the two across it 0.77 each on average; Sn2's valence shell holds 1.67 s and 2.53 p electrons, of which the p orbital along the axis of Vzz holds 0.77 electrons, and the two across it 0.88 each on average; Sn3's valence shell holds 1.68 s and 2.46 p electrons, of which the p orbital along the axis of Vzz holds 0.87 electrons, and the two across it 0.80 each on average. These counts move charge from anions to cations, so they compare only between sites with like neighbours, and to about 0.03 electron. In our tests an imbalance of under 0.2 electron followed the gradient poorly. In a few test crystals an s electron was worth about +3.6 mm/s of shift, and a p electron −0.4.", "The remaining notes are on the crystal's structure and ground state.", "The crystal's relaxation began in space group P-1 with 11 atoms in the primitive cell, and ended within 0.03 Å of the higher symmetry of space group C2/m."]}, "run_times": {"this_property": ["r²SCAN single point with electric field gradients, 2 runs (11 atoms): 29 s (390 k-points) and 46 s (864 k-points) on 16 vCPUs (AMD EPYC).", "r²SCAN single point (11 atoms, 390 k-points): 39 s on 16 vCPUs (AMD EPYC).", "Together these used 30 vCPU-minutes."]}}